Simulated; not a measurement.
{"formula": "GaAlP2", "space_group": "P-4m2", "property": "orbital make-up of the electronic states", "method": {"name": "r²SCAN, with Löwdin's projections of the states", "program": "our DFT code", "known_error": "In our tests on 61 crystals, our DFT code and VASP agreed within 0.05 eV on a centre and 1 point on a share nine times in ten, but another choice of orbitals often changes a share by 10 to 60% of itself, and typically moves a centre by 0.1 eV, or by 0.3 for an early metal's d and 0.7 for a metal's p."}, "notes": ["Our DFT code projects the states on free atoms' orbitals, made orthogonal by Löwdin's method, and our own script averages over energy, so counts and shares are approximate.", "A shell's centre is the mean energy of the middle 80% of its filled states, over all its element's atoms, and its marks are the means around their 10% and 90% points. Its count includes its share of the bonds, so a formally empty shell has one too.", "Energies are from the valence-band top, and states are counted down to −17 eV. A shell may have gaps between its marks, so its centre is a mean and needn't be a level. Weight in a distant band can pull a mark far out, and the centre too.", "The shares of the highest filled and the lowest empty state are means over any states that are degenerate with them. Those within 0.3 eV can differ, since a flatter band nearby can outweigh that state.", "The rest of the states lies in shells that aren't named, such as most elements' outer s, or in no orbital, as between the atoms.", "The remaining notes are on the crystal's structure and ground state.", "The gap in r²SCAN is typically 20 to 30% too narrow, by our tests."], "structure": {"cell": {"a": 3.867, "c": 5.464}, "sites": [["Ga", "1a", 0, 0, 0], ["Al", "1c", 0.5, 0.5, 0.5], ["P", "2g", 0, 0.5, 0.2501]], "relaxed_in": "r²SCAN", "starting_structure": "a calculated one from the Materials Project"}, "values": {"filled_shells": {"Ga 4s": {"electrons_per_atom": 1.0, "centre_eV": -6.97, "lower_mark_eV": -11.4, "upper_mark_eV": -3.7}, "Ga 4p": {"electrons_per_atom": 1.9, "centre_eV": null, "lower_mark_eV": null, "upper_mark_eV": -1.2}, "Al 3p": {"electrons_per_atom": 1.7, "centre_eV": null, "lower_mark_eV": null, "upper_mark_eV": -1.3}, "P 3p": {"electrons_per_atom": 3.9, "centre_eV": -2.72, "lower_mark_eV": -5.7, "upper_mark_eV": -0.9}}, "shares_within_0.3_eV_of_the_valence_band_top_percent": {"P 3p": 85, "Ga 4p": 8, "Al 3p": 4, "the rest": 3}, "shares_within_0.3_eV_of_the_conduction_band_bottom_percent": {"Al 3p": 22, "Ga 4p": 21, "Ga 4s": 13, "P 3p": 13, "the rest": 30}, "shares_of_the_highest_filled_state_percent": {"P 3p": 89, "Ga 4p": 5, "Al 3p": 3, "the rest": 3}, "shares_of_the_lowest_empty_state_percent": {"Al 3p": 21, "Ga 4p": 21, "Ga 4s": 14, "P 3p": 13, "the rest": 31}}, "ground_state": {"method": "r²SCAN", "program": "our DFT code", "energy_above_hull_meV_per_atom": 4, "magnetic_order": "none"}, "notes_on_the_results": {"notes": ["Part of Ga 4p lies far down, among the s bands, which pull its lower mark down to −10.6 eV, and can pull its centre too, which comes out at −4.42 eV, so neither is given as a value.", "Part of Al 3p lies far down, among the s bands, which pull its lower mark down to −10.8 eV, and can pull its centre too, which comes out at −4.60 eV, so neither is given as a value."]}, "run_times": {"this_property": ["Our DFT code, r²SCAN single point with density of states (4 atoms, 245 k-points, 1,960-point k-mesh for the density of states): 11 s on 4 vCPUs (AMD EPYC)."]}}